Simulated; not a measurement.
{"formula": "MgZn3Se4", "space_group": "P-43m", "property": "a dopant's or impurity's charge states, levels and formation energy", "of": {"defect": "interstitial Al"}, "series": ["Guests between the atoms in MgZn3Se4 (P-43m)", "Al between the atoms in different crystals"], "results": {"r²SCAN": {"method": {"name": "r²SCAN supercell at one k-point, searched from several starting structures in PBEsol, with more supplied afterwards, corrected for its size, and set against HSE06's band edges, with the energies of the states that are stable or nearly so from a larger supercell of 96 atoms", "program": "VASP 6.6.1 for the supercells and the alignment of the band edges, and our DFT code for the host's permittivities, gap in HSE06 and competing phases, with our own scripts for the search, the relaxations and the size correction", "known_error": "As it's run here, against 10 measured levels of interstitials (all in Si or Ge), this method was 0.08 eV off on average, or 7% of the gap (18% at worst), where guessing mid-gap is 27% off. Any that it didn't find in the gap (2) count as at its edge. That passed our mark. The tests of the method as it's run here weren't blind: the calculation, and our rules for which values count, were refined after results on those cases had been seen, though nothing was fitted to them. Formation energies were checked only for 8 interstitial 3d metals in Si, and were 0.43 eV (16%) from measured ones on average, and mostly too low.", "formation_energies": "They are VASP's, all lowered by 0.03 eV, which is our DFT code's difference from it on single points at a charge of +3, each with its own elements. That is because VASP's PAW files here are lighter."}, "values": {"host_band_gap_in_HSE06_eV": 2.64, "stable_charges": [3, 1, 0], "transition_levels": [{"charges": "+3/+1", "above_valence_band_eV": 1.63, "below_conduction_band_eV": 1.01}, {"charges": "+1/0", "rests_on": "a hydrogen-like model with r²SCAN's band mass", "above_valence_band_eV": 2.61, "below_conduction_band_eV": 0.03, "kind": "shallow donor"}], "formation_energy_with_fermi_level_at_valence_band_top_eV": {"+3": -2.36, "+2": -0.42, "+1": 0.89, "0": 3.5, "-1": 6.43}, "formation_energy_with_fermi_level_in_mid_gap_eV": 1.6, "growth_for_these_energies": {"favours_the_defect": "most", "chemical_potentials_from_elements_at_0_K_eV": {"Al": -0.07}, "in_equilibrium_with": ["the phases into which the crystal would decompose, in its place", "elemental Zn", "solid ZnSe from the Materials Project", "solid ZnAl₂Se₄ from the Materials Project"]}}, "bader_charges": {"method": "Bader's partition of r²SCAN's density in our DFT code, on VASP's structures and spins, in units of e. They are usually much smaller than formal charges.", "by_the_cell's_charge": {"+3": {"guest": 2.24, "nearest_neighbours": [{"element": "Se", "count": 4, "mean_charge": -1.15, "in_the_perfect_crystal": -1.04}]}, "+1": {"guest": 2.17, "nearest_neighbours": [{"element": "Zn", "count": 1, "mean_charge": -0.19, "in_the_perfect_crystal": 0.84}, {"element": "Se", "count": 4, "mean_charge": -1.21, "in_the_perfect_crystal": -1.04}]}}}, "second_code": {"method": "Our DFT code repeated the stable states in r²SCAN as single points on VASP's structures and spins, with its own PAW files and its own energies of the elements. It then searched each for a lower electronic state, with the spin free and the atoms held. The structures, the band edges, any change in a larger supercell and any hydrogen-like estimate are taken from the first calculation, so those aren't checked.", "levels_above_valence_band": {"(+3/+1)": {"VASP_eV": 1.63, "dft_eV": 1.63, "difference_as_percent_of_the_gap": 0.2}}, "formation_energy_from_the_elements_in_mid_gap": {"VASP_eV": 1.56, "dft_eV": 1.53, "difference_as_percent": -1.9}, "search_by_charge": {"+3": "It found no state more than 0.05 eV lower.", "+1": "It found no state more than 0.05 eV lower."}}, "g0w0": {"method": "Our DFT code ran G₀W₀ from r²SCAN, without spin–orbit coupling, on the host's own cell, with a k-mesh of 3×3×3, and on the defect's closed shells, with the supercell's 48 sites and one k-point. A closed shell's quasiparticle gives the level with the atoms held, and our own code corrects that for the cell's size, taking its charge as a point. VASP's energy of the relaxation that follows is added where an electron leaves, and subtracted where one arrives. A level that takes several electrons at once is the mean of its steps. These levels weren't converged in the cell's size or checked against measurements, and a d or f level can depend strongly on the functional from which G₀W₀ starts.", "host's_gap_eV": 3.07, "levels": {"(+3/+1)": {"r²SCAN's_level_as_percent_of_HSE06's_gap": 62, "G₀W₀'s_level_above_its_valence_band_eV": 1.87, "as_percent_of_its_gap": 61, "steps": [{"from_charge": 3, "to_charge": 2, "G₀W₀'s_level_with_the_atoms_held_eV": 3.11, "r²SCAN's_relaxation_energy_eV": 0.86, "change_in_a_larger_supercell_eV": -0.03}, {"from_charge": 1, "to_charge": 2, "G₀W₀'s_level_with_the_atoms_held_eV": 1.02, "r²SCAN's_relaxation_energy_eV": 0.53, "change_in_a_larger_supercell_eV": -0.03}]}}}}, "HSE06": {"method": {"name": "HSE06 supercell at one k-point, with the atoms relaxed from where r²SCAN left them after a search in PBEsol, and from the structures that were supplied afterwards, and corrected for its size, with r²SCAN's changes of energy in a larger supercell of 96 atoms", "program": "Our DFT code, after the semilocal runs in VASP 6.6.1, with our own scripts for the search, the relaxations and the size correction", "known_error": "As it's run here, against 9 measured levels of interstitials (all in Si or Ge), this method was 0.13 eV off on average, or 12% of the gap (28% at worst), where guessing mid-gap is 26% off. Any that it didn't find in the gap (2) count as at its edge. That missed our pass mark, since it lacked over a fifth of the levels. It gave no value for 1 more. The tests of the method as it's run here weren't blind: the calculation, and our rules for which values count, were refined after results on those cases had been seen, though nothing was fitted to them."}, "values": {"host_band_gap_eV": 2.64, "stable_charges": [3, 1, 0], "transition_levels": [{"charges": "+3/+1", "above_valence_band_eV": 1.73, "below_conduction_band_eV": 0.91}, {"charges": "+1/0", "rests_on": "a hydrogen-like model with r²SCAN's band mass", "above_valence_band_eV": 2.61, "below_conduction_band_eV": 0.03, "kind": "shallow donor"}]}}, "DD-RSH-CAM": {"method": {"name": "DD-RSH-CAM supercell at one k-point, with the atoms relaxed from where r²SCAN left them after a search in PBEsol, and from the structures that were supplied afterwards, and corrected for its size, with r²SCAN's changes of energy in a larger supercell of 96 atoms", "program": "Our DFT code, after the semilocal runs in VASP 6.6.1, with our own scripts for the search, the relaxations and the size correction", "known_error": "As it's run here, against 9 measured levels of interstitials (all in Si or Ge), this method was 0.23 eV off on average, or 20% of the gap (54% at worst), and mostly too high, where guessing mid-gap is 26% off. Any that it didn't find in the gap (2) count as at its edge. That missed our pass mark, since it lacked over a fifth of the levels. It gave no value for 1 more. The tests of the method as it's run here weren't blind: the calculation, and our rules for which values count, were refined after results on those cases had been seen, though nothing was fitted to them."}, "values": {"host_band_gap_eV": 3.37, "stable_charges": [3, 1, -1], "further_charges_may_be_stable": true, "transition_levels": [{"charges": "+3/+1", "above_valence_band_eV": 2.2, "below_conduction_band_eV": 1.17}, {"charges": "+1/-1", "above_valence_band_eV": 3.2, "below_conduction_band_eV": 0.17}]}}}, "formation_energy_from_the_elements_in_mid_gap": {"about": "The guest comes from its element at 0 K, and any atom that it replaces returns to its own, so no compound limits their chemical potentials. The Fermi level is in the middle of HSE06's gap, and each method has its own lowest charge there. The elements have r²SCAN's structures and magnetic orders in each method, but for weak moments and moves worth under 0.05 eV, and any change that r²SCAN found in a larger supercell is added in each. Unless it's noted otherwise, the r²SCAN and rev-vdW-DF2 values are VASP's, shifted by our DFT code's difference from it on single points in r²SCAN. The HSE06 value comes from the same code and supercells as its levels, with no dispersion forces. The rev-vdW-DF2 value comes from single points in VASP on r²SCAN's structures and spins, at each charge within 0.5 eV of the lowest in r²SCAN. HSE06's and rev-vdW-DF2's formation energies haven't been checked against measurements.", "r²SCAN": {"program": "VASP, shifted towards our DFT code", "charge": 3, "energy_eV": 1.53}, "HSE06": {"program": "our DFT code", "charge": 3, "energy_eV": 1.46, "by_charge_with_fermi_level_at_valence_band_top_eV": {"+3": -2.5, "+1": 0.96}}, "rev-vdW-DF2": {"program": "VASP, shifted towards our DFT code", "charge": 3, "energy_eV": 1.44}, "agreement": {"on_the_sign": "they agree", "spread_eV": 0.09, "spread_as_percent_of_the_mean_size": 6}}, "explaining_quantities": {"about": "These are for the first supercell, and the charges that came out stable, except those whose energy is only an estimate. Each functional relaxes from the last one's structure, and stops once it's predicted to gain under 8 meV more (16 in r²SCAN, after its first step), so distances may be a few hundredths of an Å off its own minimum, or still the last one's. One k-point can split bonds that should be equal, by as much as 6% for a soft centre in a narrow gap, and so a splitting of that size doesn't show a real distortion. A guest's move off its site may be false too. Orbitals are Kohn–Sham ones at the supercell's one k-point, which misses the band edges, and count from that functional's own valence-band top with no correction for the cell's charge, so they aren't transition levels. The nearest atoms needn't all be bonded.", "host_band_edges_on_r²SCAN's_structure_with_the_mean_potentials_aligned": {"r²SCAN": {"valence_band_top_eV": 0.0, "conduction_band_bottom_eV": 2.12}, "HSE06": {"conduction_band_bottom_eV": 2.29}}, "host_static_permittivity_in_r²SCAN_principal_values": [8.8, 8.8, 8.8], "r²SCAN": {"moments_and_shares": "within VASP's atomic spheres", "by_charge": {"+3": {"nearest_atoms_Å": {"Se": [2.38, 2.4, 2.47, 2.48]}, "largest_move_of_a_host_atom_Å": 2.93, "the_cell's_moment_μB": 0, "highest_filled_orbital": {"eV": -0.52, "percent_on_the_guest": 0}, "lowest_empty_orbital": {"eV": 3.1, "percent_on_the_guest": 2}}, "+1": {"nearest_atoms_Å": {"Zn": [2.42], "Se": [2.49, 2.51, 2.52, 2.59]}, "largest_move_of_a_host_atom_Å": 2.88, "the_cell's_moment_μB": 0, "highest_filled_orbital": {"eV": 1.17, "percent_on_the_guest": 5}, "lowest_empty_orbital": {"eV": 3.19, "percent_on_the_guest": 11}}}}, "HSE06": {"moments_and_shares": "Hirshfeld's and Voronoi's, in our DFT code", "by_charge": {"+3": {"nearest_atoms_Å": {"Se": [2.37, 2.39, 2.46, 2.47]}, "largest_move_of_a_host_atom_Å": 2.93, "the_cell's_moment_μB": 0, "highest_filled_orbital": {"eV": -0.56, "percent_on_the_guest": 0}, "lowest_empty_orbital": {"eV": 3.63, "percent_on_the_guest": 4}}, "+1": {"nearest_atoms_Å": {"Zn": [2.44], "Se": [2.48, 2.5, 2.51, 2.59]}, "largest_move_of_a_host_atom_Å": 2.89, "the_cell's_moment_μB": 0, "highest_filled_orbital": {"eV": 1.42, "percent_on_the_guest": 11}, "lowest_empty_orbital": {"eV": 3.77, "percent_on_the_guest": 13}}}}, "DD-RSH-CAM": {"moments_and_shares": "Hirshfeld's and Voronoi's, in our DFT code", "by_charge": {"+3": {"nearest_atoms_Å": {"Se": [2.37, 2.38, 2.46, 2.46]}, "largest_move_of_a_host_atom_Å": 2.93, "the_cell's_moment_μB": 0, "highest_filled_orbital": {"eV": -0.56, "percent_on_the_guest": 0}, "lowest_empty_orbital": {"eV": 4.3, "percent_on_the_guest": 5}}, "+1": {"nearest_atoms_Å": {"Zn": [2.44], "Se": [2.47, 2.49, 2.5, 2.56]}, "largest_move_of_a_host_atom_Å": 2.9, "the_cell's_moment_μB": 0, "highest_filled_orbital": {"eV": 1.72, "percent_on_the_guest": 12}, "lowest_empty_orbital": {"eV": 4.48, "percent_on_the_guest": 14}}, "-1": {"nearest_atoms_Å": {"Se": [2.41, 2.6], "Zn": [2.44, 2.61], "Mg": [2.94]}, "largest_move_of_a_host_atom_Å": 1.37, "the_cell's_moment_μB": 0, "highest_filled_orbital": {"eV": 1.78, "percent_on_the_guest": 22}, "lowest_empty_orbital": {"eV": 4.29, "percent_on_the_guest": 10}}}}}, "structure": {"host": {"relaxed_in": "r²SCAN", "relaxed_by": "our DFT code", "cell": {"a": 5.738}, "sites": [["Mg", "1a", 0, 0, 0], ["Zn", "3c", 0, 0.5, 0.5], ["Se", "4e", 0.2562, 0.2562, 0.2562]], "starting_structure": "an ordered model of a disordered alloy, made by putting other elements into a structure from the Materials Project or the Crystallography Open Database and relaxing it with the learned potential PET-OMat"}, "defect_in_r²SCAN": {"supercell_vectors_Å": [[-5.738, -5.738, 5.738], [-5.738, 5.738, 5.738], [-5.738, 0.0, -11.475]], "the_16_nearest_atoms_from_the_guest_by_charge_Å": {"+3": [["Se", 1.31, 1.4, 1.42], ["Se", 1.32, -1.42, -1.41], ["Se", -1.48, -1.4, 1.4], ["Se", -1.48, 1.4, -1.41], ["Mg", -3.07, 0.01, 0.0], ["Zn", -0.28, -2.76, -2.76], ["Zn", 2.75, 2.86, -0.03], ["Zn", 2.76, -0.08, 2.86], ["Zn", 2.77, 0.04, -2.86], ["Zn", 2.75, -2.88, 0.09], ["Zn", -0.15, 2.84, 2.88], ["Zn", 0.0, 2.97, -3.0], ["Zn", 0.03, -3.0, 3.0], ["Zn", -3.0, -3.01, -0.07], ["Zn", -3.02, 3.02, 0.06], ["Zn", -3.02, 0.07, 3.02]], "+1": [["Zn", 1.51, 1.32, -1.35], ["Se", -1.89, 1.12, -1.16], ["Se", 1.3, 1.1, 1.84], ["Se", 1.3, -1.83, -1.14], ["Se", -1.5, -1.5, 1.48], ["Mg", -0.38, 2.62, -2.62], ["Zn", 2.72, 2.66, 0.47], ["Zn", 2.76, -0.48, -2.71], ["Zn", -3.21, 2.58, 0.27], ["Mg", -0.22, 2.59, 3.21], ["Mg", -0.26, -3.21, -2.6], ["Zn", -3.2, -0.34, -2.63], ["Zn", 2.68, -3.25, 0.34], ["Zn", 2.69, -0.36, 3.27], ["Zn", -2.99, -0.24, 3.05], ["Zn", -2.99, -3.08, 0.25]]}}}, "notes": {"on all the methods": ["Charges from +3 to −3 were calculated, in a supercell of 48 atoms whose images lie 9.9 Å apart. There, at one mean-value k-point, away from Γ, VASP relaxed 173 defect structures with PBEsol, and then, with r²SCAN, the best at each charge that the defect held. A relaxation stops, often at its first step in the second functional, once it is predicted to gain under 4 meV more in the first or 8 meV in the second (16 after its first step), and that gain is counted. One that runs out of steps may have up to 50 meV left. The size correction (after Kumagai and Oba) uses a static permittivity of 8.8. Of the structures in PBEsol, 112 began from random places, at charges of +3, +2, +1, 0 and −1. An earlier best structure at each such charge was also relaxed further in PBEsol, towards a tolerance of 0.2 meV. Where PBEsol left other forms near the best there, the lowest few were relaxed in r²SCAN too. Last, 13 in PBEsol began from the best structure of a nearby charge. That stage, with its finds carried to nearby charges, lowered the first supercell's own state by 0.49 eV at +2 and 0.58 eV at +1. After all that, one more structure was supplied, since other runs of ours suggested a lower state or a further stable charge. At +3 there was one that we had reached by relaxations, at this charge or others, from a structure that our searches by DFT had found for another guest in this crystal. That one was relaxed in r²SCAN in the first supercell and, if it was sound there, in the larger one, which decides. That lowered r²SCAN's own state by 0.40 eV at +3. Each form that we had reached so was also tried in PBEsol at any nearby charge where it seemed promising, and only the best were supplied.", "But for what was supplied, only its likeliest places and some random ones were calculated, so a lower one may have been missed.", "A guest that takes a host atom's site, and leaves that atom between the others, can count as this defect too, but the search often misses such forms. The values aren't compared with those of the two as separate defects, which may cost less.", "At a charge of +3 it has in effect taken one Mg's site in the first supercell, so the atom without a site is the host's.", "At a charge of +1 it has in effect taken one Zn's site in the first supercell, so the atom without a site is the host's.", "Only the nearest neighbours are listed, so longer bonds may be left out.", "Every value leaves out spin–orbit coupling, which in r²SCAN narrows the host's gap by 0.12 eV (6%).", "The host was relaxed with its symmetry kept. On a coarser k-mesh that both codes took, VASP's gap with the supercell's PAW files differs from our DFT code's in HSE06 by −0.017 eV (−0.7%), and in DD-RSH-CAM by −0.040 eV (−1.2%).", "DD-RSH-CAM's share of exact exchange comes from the electronic permittivity in r²SCAN, and wasn't made self-consistent. Fitted to the screening in the random-phase approximation on r²SCAN's bands, its inverse range is 1.21 Å⁻¹.", "The search can still miss a lower structure. In 91 settled defects of a random sample, twelve further random starting structures at each charge that they held lowered the least energy at some Fermi level by over 0.1 eV in 11, in r²SCAN's first supercell. The median of those falls was 0.4 eV (17% of the gap), and the largest 1.9 eV. Counting unstable charges too, 27 of 424 states fell by over 0.1 eV. This record's search had one more round than was tested there, and how often that still misses a structure wasn't measured.", "At a charge of +2, the search's last stage replaced its earlier state, for a gain of under 0.5 eV. That earlier state could still be the lower in a larger supercell or a hybrid.", "To scale any error here, 0.1 eV is 3.8% of this crystal's gap in HSE06. The tests and other runs of ours that the methods' notes cite mostly used earlier builds of the programs."], "on r²SCAN": ["Aligned by the mean electrostatic potential, HSE06's valence-band top lies 0.35 eV below r²SCAN's, and its conduction-band bottom 0.17 eV above r²SCAN's, whose gap is 2.12 eV with the supercell's settings. Unless it is said below, a deep level stays put while those edges move, so its depth changes by that edge's shift.", "With r²SCAN, VASP also relaxed the states that are stable or nearly so in a larger supercell, of 96 atoms whose images lie 14.1 Å apart, and corrected them likewise. That changed their energies by −0.01 eV at +3, −0.04 eV at +2, −0.08 eV at +1, +0.07 eV at 0 and +0.05 eV at −1. The results include those changes, while the structures and the relaxation that follows a capture are the first cell's. Any other charge takes the change of the nearest one that was repeated. Counting from the valence-band top, the first cell alone gave (+3/+1) at 1.66 eV; (+1/0) shallow, about 0.028 eV from the conduction-band bottom by a hydrogen-like model.", "The level (+3/+1) takes more than one electron at once (negative U), and there the charge +2 lies 0.32 eV higher. The level (+1/0) is shallow: no deeper state of its electron was found by a search that began in PBEsol, and a hydrogen-like model with a calculated band mass of 0.16 free-electron masses binds it by roughly 0.028 eV. No negative state was found to be stable in the gap (though the crossing (+1/−1) lies only 0.13 eV inside the conduction band).", "At a charge of +3, it has 4 Se at 2.38 to 2.48 Å, and one Mg atom has moved 2.9 Å away from it. At a charge of +1, it has 1 Zn at 2.42 Å and 4 Se at 2.49 to 2.59 Å, and one Zn atom has moved 2.9 Å away from it.", "At a charge of −1 it or the atoms near it can rearrange, but the best such structure that was found misses being stable by 0.29 eV where it comes nearest: it has 2 Zn at 2.39 to 2.55 Å, 2 Se at 2.40 to 2.61 Å and 1 Mg at 2.98 Å, and one Zn atom has moved 1.3 Å away from it.", "These energies put the crystal 14 meV per atom above its competing phases of other formulas, which is within the functional's error, so it is taken as level with them, which narrows the chemical potentials' range or fixes them. From its element at 0 K, whatever else that would form, it costs 0.07 eV less.", "The atoms then move, by 3.2 amu^½ Å in mass-weighted distance, and give 0.53 eV to phonons, so the emission peaks at 0.79 eV. Of that relaxation, 0.10 eV is the correction for the cell's size, mostly for the ions' polarisation beyond it. The motion and its forces are only those within the cell. By the forces that set off that motion, the phonons' mean energy is 27 meV, and so the Huang–Rhys factor is 20. That makes the band 0.28 eV wide at half its height in the cold, and 0.41 eV at 300 K. The two states' parabolas cross 0.30 eV up, which is the classical barrier to capture without light. Any error in HSE06's gap passes into these energies. That isn't among the levels above, since the state at a charge of +2 misses being stable by 0.32 eV where it comes nearest. In that state, with one unpaired electron and 42% of the atoms' spin on one Zn, it has 4 Se at 2.44 to 2.47 Å and 1 Zn at 2.71 Å, and one Zn atom has moved 2.9 Å away from it. Stiff modes rule the phonons' mean energy, so the Huang–Rhys factor is a lower bound. In our tests of an earlier version of this method in GaN, emission peaks were 0.15 to 0.9 eV too low, or 4 to 26% of its gap.", "No search was made for a distortion that traps its electron on the host's atoms, and one so light is taken to stay free.", "With the Fermi level at the valence-band top, the formation energy is 9.89 eV at a charge of −2 and 13.70 eV at −3. By these runs those charges are never stable, and in a larger cell the defect may not keep them.", "With the Fermi level less than 0.79 eV above the valence-band top its energy is below zero, so it would form until it had pushed the Fermi level back.", "The size correction reaches 2.0 eV in the first supercell, so the energy at a charge of +3 is less sure. HSE06 often makes so wide a gap too narrow, by a few tenths of an eV or, in the widest, by over 2 eV, so levels may lie further from one edge or both than is given, and one just inside the true gap may be missed. The edges' error also passes into the formation energies of charged states, and of those with a shallow or localised carrier.", "The chemical potentials rest on energies at 0 K in r²SCAN, by our DFT code, of the elements, the host and any competing phases, each relaxed within its symmetry and searched for lower magnetic states in small cells. Those phases were picked from lists of known and predicted crystals by earlier calculations and learned potentials' estimates, so one may have been missed. Unmeasured cells that seem to be only the host with a little of the guest weren't counted."], "on HSE06": ["Our DFT code then relaxed the perfect cell and eight of the defect's structures in HSE06, on the same lattice. The perfect cell's atoms hardly moved. The valence-band top and the gap of 2.64 eV are HSE06's by our DFT code for the crystal's own cell, whose atoms were relaxed likewise, but on a k-mesh and with its symmetry kept. That hardly changed the gap.", "At each structure's end our DFT code searched for a lower electronic state, with the net spin free. The atoms were held in that search, so it can miss a state that is lower only once they have moved. For the states that count it found none more than 0.03 eV lower.", "Last, this hybrid relaxed the defect straight from each supplied structure. At +3 that gave the state that counts, whose gain on relaxing is from there.", "With r²SCAN, VASP also relaxed the states that are stable or nearly so in a larger supercell, of 96 atoms whose images lie 14.1 Å apart, and corrected them likewise. That changed their energies by −0.01 eV at +3, −0.04 eV at +2, −0.08 eV at +1, +0.07 eV at 0 and +0.05 eV at −1. HSE06 wasn't run in that cell, and its energies at those charges are given the same changes. Any other charge takes the change of the nearest one that was repeated.", "As the Fermi level rises through the gap, the defect's charge goes from +3 to +1, then 0. (+3/+1) lies 1.73 eV above the valence-band top and 0.91 eV below the conduction-band bottom. It takes more than one electron at once (negative U), and there the charge +2 lies 0.35 eV higher. (+1/0) is shallow: no deeper state of its electron was found, and a hydrogen-like model with a calculated band mass of 0.16 free-electron masses binds it by roughly 0.028 eV. No negative state was found to be stable in the gap (though the crossing (+1/−1) lies only 0.15 eV inside the conduction band).", "Counting from the valence-band top, the study from r²SCAN's energies, in the same gap, has (+3/+1) at 1.63 eV; (+1/0) shallow, about 0.028 eV from the conduction-band bottom by a hydrogen-like model.", "At a charge of +3, it has 4 Se at 2.37 to 2.47 Å, and one Mg atom has moved 2.9 Å away from it. At a charge of +1, it has 1 Zn at 2.44 Å and 4 Se at 2.48 to 2.59 Å, and one Zn atom has moved 2.9 Å away from it.", "At a charge of −1 it can rearrange, but the best such structure that was found misses being stable by 0.33 eV where it comes nearest: it has 2 Zn at 2.41 to 2.56 Å, 2 Se at 2.42 to 2.61 Å and 1 Mg at 2.97 Å, and one Zn atom has moved 1.4 Å away from it.", "The defect's own relaxation in HSE06 gained 0.01 eV at +3, 0.01 eV at +2, 0.02 eV at +1, 0.01 eV at 0, 0.02 eV at −1, 0.02 eV at −2 and 0.02 eV at −3.", "The following capture's numbers are only for information, and aren't settled, since one of its two states isn't counted as stable. At a charge of +1 the defect can capture a hole from the valence-band top, which frees 1.38 eV. The atoms then move, by 3.4 amu^½ Å in mass-weighted distance, and give 0.52 eV to phonons, so the emission peaks at 0.86 eV. Of that relaxation, 0.11 eV is the correction for the cell's size, mostly for the ions' polarisation beyond it. The motion and its forces are only those within the cell. By the forces that set off that motion, the phonons' mean energy is 32 meV, and so the Huang–Rhys factor is 16. That makes the band 0.31 eV wide at half its height in the cold, and 0.41 eV at 300 K. The two states' parabolas cross 0.35 eV up, which is the classical barrier to capture without light. Any error in HSE06's gap passes into these energies. This capture is at the level (+2/+1), 1.38 eV above the valence-band top and 1.26 eV below the conduction-band bottom. That isn't among the levels above, since the state at a charge of +2 misses being stable by 0.35 eV where it comes nearest. In that state, with one unpaired electron and 33% of the atoms' spin on one Zn, it has 4 Se at 2.44 to 2.47 Å and 1 Zn at 2.73 Å, and one Zn atom has moved 2.9 Å away from it.", "No search was made for a distortion that traps its electron on the host's atoms, and one so light is taken to stay free.", "A shallow level's depth isn't the hybrid's own, since the model takes the mass and permittivity that the study in r²SCAN used. HSE06 often makes so wide a gap too narrow, by a few tenths of an eV or, in the widest, by over 2 eV, so levels may lie further from one edge or both than is given, and one just inside the true gap may be missed."], "on DD-RSH-CAM": ["Our DFT code then relaxed the perfect cell and eight of the defect's structures in DD-RSH-CAM, on the same lattice. The perfect cell's atoms moved by up to 0.02 Å, which gained 0.03 eV, and the defect's structures were given the same moves beforehand. The valence-band top and the gap of 3.37 eV are DD-RSH-CAM's by our DFT code for the crystal's own cell, whose atoms were relaxed likewise, but on a k-mesh and with its symmetry kept. That widened the gap by 0.01 eV. DD-RSH-CAM's share of exact exchange falls from 100% at short range to 17% at long range, which is the inverse of the crystal's electronic permittivity, and is half way between at 0.4 Å.", "At each structure's end our DFT code searched for a lower electronic state, with the net spin free. The atoms were held in that search, so it can miss a state that is lower only once they have moved. For the states that count it found none more than 0.03 eV lower.", "Last, this hybrid relaxed the defect straight from each supplied structure. At +3 that gave the state that counts, whose gain on relaxing is from there.", "With r²SCAN, VASP also relaxed the states that are stable or nearly so in a larger supercell, of 96 atoms whose images lie 14.1 Å apart, and corrected them likewise. That changed their energies by −0.01 eV at +3, −0.04 eV at +2, −0.08 eV at +1, +0.07 eV at 0 and +0.05 eV at −1. DD-RSH-CAM wasn't run in that cell, and its energies at those charges are given the same changes. Any other charge takes the change of the nearest one that was repeated.", "As the Fermi level rises through the gap, the defect's charge goes from +3 to +1, then −1. (+3/+1) lies 2.20 eV above the valence-band top and 1.17 eV below the conduction-band bottom. It takes more than one electron at once (negative U), and there the charge +2 lies 0.31 eV higher. (+1/−1) lies 3.20 eV above the valence-band top and 0.17 eV below the conduction-band bottom. It takes more than one electron at once, but there the charge 0 lies 0.08 eV higher, so near that a negative U isn't shown.", "Counting from the valence-band top, the study from r²SCAN's energies, in HSE06's gap of 2.6 eV, has (+3/+1) at 1.63 eV; (+1/0) shallow, about 0.028 eV from the conduction-band bottom by a hydrogen-like model. That puts (+3/+1) 1.01 eV below HSE06's conduction-band bottom.", "At a charge of +3, it has 4 Se at 2.37 to 2.46 Å, and one Mg atom has moved 2.9 Å away from it. At a charge of +1, it has 1 Zn at 2.44 Å and 4 Se at 2.47 to 2.56 Å, and one Zn atom has moved 2.9 Å away from it. At a charge of −1, it has 2 Se at 2.41 to 2.60 Å and 2 Zn at 2.44 to 2.61 Å, and one Zn atom has moved 1.4 Å away from it.", "The defect's own relaxation in DD-RSH-CAM gained 0.01 eV at +3, 0.03 eV at +2, 0.04 eV at +1, 0.03 eV at 0, 0.06 eV at −1, 0.07 eV at −2 and 0.05 eV at −3.", "The following capture's numbers are only for information, and aren't settled, since one of its two states isn't counted as stable. At a charge of +1 the defect can capture a hole from the valence-band top, which frees 1.89 eV. The atoms then move, by 3.5 amu^½ Å in mass-weighted distance, and give 0.54 eV to phonons, so the emission peaks at 1.35 eV. Of that relaxation, 0.11 eV is the correction for the cell's size, mostly for the ions' polarisation beyond it. The motion and its forces are only those within the cell. By the forces that set off that motion, the phonons' mean energy is 33 meV, and so the Huang–Rhys factor is 16. That makes the band 0.31 eV wide at half its height in the cold, and 0.42 eV at 300 K. The two states' parabolas cross 0.85 eV up, which is the classical barrier to capture without light. Any error in DD-RSH-CAM's gap passes into these energies. This capture is at the level (+2/+1), 1.89 eV above the valence-band top and 1.48 eV below the conduction-band bottom. That isn't among the levels above, since the state at a charge of +2 misses being stable by 0.31 eV where it comes nearest. In that state, with one unpaired electron and 33% of the atoms' spin on one Zn, it has 4 Se at 2.43 Å and 1 Zn at 2.73 Å, and one Zn atom has moved 2.9 Å away from it."]}, "run_times": ["HSE06 single point, with a search for lower states, in our DFT code, 2 runs (48 to 49 atoms): 113 to 322 s each on 8 vCPUs (AMD EPYC, Intel Xeon).", "HSE06 relaxation, with a search for lower states, in our DFT code, 8 runs (48 to 49 atoms): 54 to 371 s each on 8 vCPUs (AMD EPYC, Intel Xeon).", "HSE06 band edges of the host in our DFT code (8 atoms): 8 s on 16 vCPUs (AMD EPYC).", "HSE06 relaxation of the host's own cell in our DFT code (8 atoms): 14 s on 8 vCPUs (AMD EPYC).", "HSE06 band edges of the host in our DFT code (8 atoms): 13 s on 8 vCPUs (AMD EPYC).", "DD-RSH-CAM single point, with a search for lower states, in our DFT code, 2 runs (48 to 49 atoms): 151 to 255 s each on 8 vCPUs (AMD EPYC).", "DD-RSH-CAM relaxation, with a search for lower states, in our DFT code, 8 runs (48 to 49 atoms): 108 to 1,960 s each on 8 vCPUs (AMD EPYC, Intel Xeon).", "DD-RSH-CAM band edges of the host in our DFT code (8 atoms): 13 s on 16 vCPUs (AMD EPYC).", "DD-RSH-CAM relaxation of the host's own cell in our DFT code (8 atoms): 32 s on 8 vCPUs (Intel Xeon).", "DD-RSH-CAM band edges of the host in our DFT code (8 atoms): 18 s on 8 vCPUs (Intel Xeon).", "HSE06 relaxation, with a search for lower states, in our DFT code (49 atoms): 13 s on one H100.", "DD-RSH-CAM relaxation, with a search for lower states, in our DFT code (49 atoms): 18 s on one H100.", "HSE06 single point of a reference in our DFT code (1 atoms): 11 s on 8 vCPUs (AMD EPYC).", "r²SCAN single point, with a search for lower states, in our DFT code, 3 runs (48 to 49 atoms): 40 to 121 s each on 8 vCPUs (AMD EPYC, AMD EPYC 9755, Intel Xeon).", "r²SCAN single point of a reference in our DFT code (1 atoms): 3 s on 8 vCPUs (AMD EPYC).", "G₀W₀ of the host in our DFT code (8 atoms): 21 s on 16 vCPUs (Intel Xeon).", "G₀W₀ of a doped supercell in our DFT code, 2 runs (49 atoms): 251 to 408 s each on 16 vCPUs (Intel Xeon, Intel Xeon Platinum 8375C)."]}